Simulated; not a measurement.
{"formula": "Mn3FeNb8O24", "space_group": "P2", "property": "magnetic ground state among collinear orders", "method": {"name": "r²SCAN+U (U = 1.7 eV on Mn and 2.5 eV on Fe)", "program": "dft", "known_error": "On oxides and halides with a U in our tests, it told rightly whether a magnet has a net moment or is an antiferromagnet in 158 of 184, missed measured ordered moments by 0.3 μB on average, and gave an order to 10 of 11 that really have none. Its competing phases and elements may have used one too. Put on one zero, their energies agreed within 0.13 meV per atom in nine of ten, but about one magnetic run in fifty ended in another state."}, "notes": ["The moments are spins alone, and a site's is that within a sphere whose radius is about 0.4 of its atom's shortest bond.", "A label such as Mn1 counts that element's sites, in the structure's order.", "In our tests on oxides, the gap in r²SCAN with a U missed measured ones by 0.5 eV on average, and was about as often too wide as too narrow."], "caution": "Some of these results are doubtful; see the notes after them.", "values": {"magnetic_order": "ferrimagnetic", "kind_of_order_is_decided_in_this_method": false, "net_moment_μB_per_formula_unit": 1.0, "magnetisation_T": 0.028, "site_moments_μB": {"Mn1": -4.21, "Mn2": 4.2, "Mn3": 4.21, "Fe": -3.49}, "list_of_orders": [{"order": "spins opposed in half of the Fe–Mn2 pairs at 3.22 Å, none of the Mn1–Mn1 pairs at 5.78 Å and half of the Fe–Mn1 pairs at 7.68 Å", "energy_meV_per_magnetic_atom": -1.0}, {"order": "spins opposed in half of the Fe–Mn2 pairs at 3.22 Å, none of the Mn1–Mn1 pairs at 5.78 Å and all of the Fe–Mn1 pairs at 7.68 Å", "energy_meV_per_magnetic_atom": -1.0}, {"order": "spins opposed in half of the Fe–Mn2 pairs at 3.22 Å, none of the Mn1–Mn1 pairs at 5.78 Å and none of the Fe–Mn1 pairs at 7.68 Å", "energy_meV_per_magnetic_atom": -1.0}, {"order": "the ground state's order (spins opposed in all of the Fe–Mn2 pairs at 3.22 Å, none of the Mn1–Mn1 pairs at 5.78 Å and none of the Fe–Mn1 pairs at 7.68 Å)", "energy_meV_per_magnetic_atom": -0.5}, {"order": "Fe opposed to Mn (spins opposed in all of the Fe–Mn2 pairs at 3.22 Å, none of the Mn1–Mn1 pairs at 5.78 Å and all of the Fe–Mn1 pairs at 7.68 Å)", "energy_meV_per_magnetic_atom": -0.1}, {"order": "parallel spins", "energy_meV_per_magnetic_atom": 0}]}, "structure": {"cell": {"a": 5.072, "b": 5.781, "c": 14.413, "beta": 90.27}, "sites": [["Mn", "1a", 0, 0, 0], ["Mn", "1b", 0, 0.4931, 0.5], ["Mn", "1c", 0.5, 0.6436, 0], ["Fe", "1d", 0.5, 0.1491, 0.5], ["Nb", "2e", 0.0032, 0.0027, 0.6604], ["Nb", "2e", 0.0065, 0.5037, 0.8374], ["Nb", "2e", 0.4955, 0.6388, 0.3392], ["Nb", "2e", 0.4939, 0.1388, 0.163], ["O", "2e", 0.1535, 0.7052, 0.918], ["O", "2e", 0.1555, 0.2024, 0.5812], ["O", "2e", 0.1671, 0.1937, 0.2456], ["O", "2e", 0.1674, 0.6943, 0.2569], ["O", "2e", 0.1836, 0.7201, 0.5979], ["O", "2e", 0.1882, 0.2226, 0.9008], ["O", "2e", 0.3115, 0.421, 0.0992], ["O", "2e", 0.3183, 0.9212, 0.4036], ["O", "2e", 0.3324, 0.9481, 0.7437], ["O", "2e", 0.3335, 0.4492, 0.7548], ["O", "2e", 0.3462, 0.9382, 0.0821], ["O", "2e", 0.3508, 0.435, 0.4195]], "relaxed_in": "r²SCAN+U (U = 1.7 eV on Mn and 2.5 eV on Fe)", "starting_structure": "a calculated one from the Materials Project"}, "ground_state": {"method": "r²SCAN+U", "program": "dft", "energy_above_hull_meV_per_atom": 1}, "notes_on_the_results": {"notes": ["By their coarse meshes of k-points, the list's energies can be several meV off.", "The magnetic order is undecided, since the lowest states are too close to rank with confidence. One of them has opposed spins and no net moment, and the values are for another. Spins are opposed in all of the Fe–Mn2 pairs at 3.22 Å and in all of the Mn1–Mn3 pairs at 3.27 Å.", "No state is clearly lower than this one, of those found from 30 collinear starts. The list's distances and energies, per Mn or Fe atom, are from rougher runs with fewer k-points, on the structure relaxed from parallel spins. With the full k-points, and relaxed only where that promised a gain, this state lies 0.4 meV per Mn or Fe atom below parallel spins. Relaxing this order promised next to no gain, so its structure is the one to which the parallel start relaxed. The gap depends on the order: in r²SCAN+U and on the same k-points, another state, with opposed spins and no net moment, has a gap that is 0.05 eV wider. The list leaves out further states, from −0.9 up.", "The electrons with a U may settle in several states, and this is the lowest that a search found in this cell."]}}